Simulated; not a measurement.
{"series": "Responses to fields and strains: Wurtzites with 8 B on cation sites, in a cell of 48 formula units, as a film at +2% strain", "what_changes": "the host", "about": "These values are gathered from the members' own records, and the series may have further members that aren't given here. A pair of members is compared in the methods that have both. The methods disagree on it if two put it in opposite orders, each by more than any stated margin, and it's otherwise too close to tell if one is within that margin. Signs are counted likewise. A percentage is null where the mean size is within the margin. Agreement between methods doesn't show that they're right.", "quantities": [{"quantity": "the wurtzite phase's static permittivity along c", "methods_and_checks": [{"for": ["AlN", "Al0.67Sc0.33N"], "about": "DFT, for one domain at 0 K, from structures that the learned potential PET-MAD proposed. Each functional has its own relaxations. Against measurements, the static permittivity of stress-free cells in r²SCAN+rVV10 had errors of −35 to +15% (9 values) in AlN and its alloys."}, {"for": ["GaN"], "about": "DFT, for one domain at 0 K, from structures that the learned potential PET-MAD proposed. Each functional has its own relaxations. Against measurements, the static permittivity of stress-free cells in r²SCAN+rVV10 had errors of +0 to +1% (2 values) in GaN."}], "members": [{"member": "AlN", "r²SCAN+rVV10": 10.24, "r²SCAN": 10.3, "PBEsol": 10.83, "LDA": 10.5}, {"member": "GaN", "r²SCAN+rVV10": 11.06, "r²SCAN": 11.12, "PBEsol": 11.68, "LDA": 11.28}, {"member": "Al0.67Sc0.33N", "r²SCAN+rVV10": 18.02, "r²SCAN": 17.97, "PBEsol": 20.28, "LDA": 19.86}], "agreement": {"margin": 0.05, "all methods": {"on_each_member's_sign": {"agree": 3, "disagree": 0}, "on_each_pair's_order": {"agree": 3, "disagree": 0}}, "r²SCAN against r²SCAN+rVV10": {"on_each_member's_sign": {"agree": 3, "disagree": 0}, "on_each_pair's_order": {"agree": 3, "disagree": 0}, "mean_difference": 0.0233, "mean_absolute_difference_as_percent_of_the_mean_size": 0.4, "mean_absolute_difference_in_changes_between_members_as_percent_of_their_mean_size": 1.4}, "PBEsol against r²SCAN+rVV10": {"on_each_member's_sign": {"agree": 3, "disagree": 0}, "on_each_pair's_order": {"agree": 3, "disagree": 0}, "mean_difference": 1.16, "mean_absolute_difference_as_percent_of_the_mean_size": 8.8, "mean_absolute_difference_in_changes_between_members_as_percent_of_their_mean_size": 21.5}, "LDA against r²SCAN+rVV10": {"on_each_member's_sign": {"agree": 3, "disagree": 0}, "on_each_pair's_order": {"agree": 3, "disagree": 0}, "mean_difference": 0.773, "mean_absolute_difference_as_percent_of_the_mean_size": 5.9, "mean_absolute_difference_in_changes_between_members_as_percent_of_their_mean_size": 20.8}}}, {"quantity": "the wurtzite phase's e33, in C/m²", "methods_and_checks": [{"for": ["AlN", "Al0.67Sc0.33N"], "about": "DFT, for one domain at 0 K, from structures that the learned potential PET-MAD proposed. Each functional has its own relaxations. Against measurements, the constants e of stress-free cells in r²SCAN+rVV10 had errors of −13 to +24% (14 values) in AlN and its alloys."}, {"for": ["GaN"], "about": "DFT, for one domain at 0 K, from structures that the learned potential PET-MAD proposed. Each functional has its own relaxations. This quantity wasn't checked against measurements in GaN."}], "members": [{"member": "AlN", "r²SCAN+rVV10": 1.83, "r²SCAN": 1.78, "PBEsol": 1.97, "LDA": 2.03}, {"member": "GaN", "r²SCAN+rVV10": 0.95, "r²SCAN": 0.88, "PBEsol": 0.97, "LDA": 1.05}, {"member": "Al0.67Sc0.33N", "r²SCAN+rVV10": 2.92, "r²SCAN": 2.8, "PBEsol": 3.16, "LDA": 3.24}], "agreement": {"margin": 0.015, "all methods": {"on_each_member's_sign": {"agree": 3, "disagree": 0}, "on_each_pair's_order": {"agree": 3, "disagree": 0}}, "r²SCAN against r²SCAN+rVV10": {"on_each_member's_sign": {"agree": 3, "disagree": 0}, "on_each_pair's_order": {"agree": 3, "disagree": 0}, "mean_difference": -0.08, "mean_absolute_difference_as_percent_of_the_mean_size": 4.2, "mean_absolute_difference_in_changes_between_members_as_percent_of_their_mean_size": 3.6}, "PBEsol against r²SCAN+rVV10": {"on_each_member's_sign": {"agree": 3, "disagree": 0}, "on_each_pair's_order": {"agree": 3, "disagree": 0}, "mean_difference": 0.133, "mean_absolute_difference_as_percent_of_the_mean_size": 7.0, "mean_absolute_difference_in_changes_between_members_as_percent_of_their_mean_size": 11.2}, "LDA against r²SCAN+rVV10": {"on_each_member's_sign": {"agree": 3, "disagree": 0}, "on_each_pair's_order": {"agree": 3, "disagree": 0}, "mean_difference": 0.207, "mean_absolute_difference_as_percent_of_the_mean_size": 10.9, "mean_absolute_difference_in_changes_between_members_as_percent_of_their_mean_size": 11.2}}}, {"quantity": "the wurtzite phase's d33 with its plane clamped, in pm/V", "methods_and_checks": [{"for": ["AlN", "Al0.67Sc0.33N"], "about": "DFT, for one domain at 0 K, from structures that the learned potential PET-MAD proposed. Each functional has its own relaxations. Against measurements, the constants d of stress-free cells in r²SCAN+rVV10 had errors of −22 to +28% (9 values) in AlN and its alloys."}, {"for": ["GaN"], "about": "DFT, for one domain at 0 K, from structures that the learned potential PET-MAD proposed. Each functional has its own relaxations. This quantity wasn't checked against measurements in GaN."}], "members": [{"member": "AlN", "r²SCAN+rVV10": 5.15, "r²SCAN": 5.02, "PBEsol": 6.0, "LDA": 5.94}, {"member": "GaN", "r²SCAN+rVV10": 2.33, "r²SCAN": 2.19, "PBEsol": 2.5, "LDA": 2.55}, {"member": "Al0.67Sc0.33N", "r²SCAN+rVV10": 17.12, "r²SCAN": 16.32, "PBEsol": 20.86, "LDA": 20.22}], "agreement": {"margin": 0.05, "all methods": {"on_each_member's_sign": {"agree": 3, "disagree": 0}, "on_each_pair's_order": {"agree": 3, "disagree": 0}}, "r²SCAN against r²SCAN+rVV10": {"on_each_member's_sign": {"agree": 3, "disagree": 0}, "on_each_pair's_order": {"agree": 3, "disagree": 0}, "mean_difference": -0.357, "mean_absolute_difference_as_percent_of_the_mean_size": 4.3, "mean_absolute_difference_in_changes_between_members_as_percent_of_their_mean_size": 4.5}, "PBEsol against r²SCAN+rVV10": {"on_each_member's_sign": {"agree": 3, "disagree": 0}, "on_each_pair's_order": {"agree": 3, "disagree": 0}, "mean_difference": 1.59, "mean_absolute_difference_as_percent_of_the_mean_size": 19.3, "mean_absolute_difference_in_changes_between_members_as_percent_of_their_mean_size": 24.1}, "LDA against r²SCAN+rVV10": {"on_each_member's_sign": {"agree": 3, "disagree": 0}, "on_each_pair's_order": {"agree": 3, "disagree": 0}, "mean_difference": 1.37, "mean_absolute_difference_as_percent_of_the_mean_size": 16.7, "mean_absolute_difference_in_changes_between_members_as_percent_of_their_mean_size": 19.5}}}, {"quantity": "the wurtzite phase's thickness coupling kt², in %", "methods_and_checks": [{"for": ["AlN", "Al0.67Sc0.33N"], "about": "DFT, for one domain at 0 K, from structures that the learned potential PET-MAD proposed. Each functional has its own relaxations. Against measurements, the coupling of stress-free cells in r²SCAN+rVV10 had errors of −4 to +94% (7 values) in AlN and its alloys."}, {"for": ["GaN"], "about": "DFT, for one domain at 0 K, from structures that the learned potential PET-MAD proposed. Each functional has its own relaxations. This quantity wasn't checked against measurements in GaN."}], "members": [{"member": "AlN", "r²SCAN+rVV10": 9.4, "r²SCAN": 8.9, "PBEsol": 11.0, "LDA": 11.5}, {"member": "GaN", "r²SCAN+rVV10": 2.2, "r²SCAN": 1.9, "PBEsol": 2.3, "LDA": 2.6}, {"member": "Al0.67Sc0.33N", "r²SCAN+rVV10": 23.9, "r²SCAN": 22.3, "PBEsol": 26.9, "LDA": 27.2}], "agreement": {"margin": 0.15, "all methods": {"on_each_member's_sign": {"agree": 3, "disagree": 0}, "on_each_pair's_order": {"agree": 3, "disagree": 0}}, "r²SCAN against r²SCAN+rVV10": {"on_each_member's_sign": {"agree": 3, "disagree": 0}, "on_each_pair's_order": {"agree": 3, "disagree": 0}, "mean_difference": -0.8, "mean_absolute_difference_as_percent_of_the_mean_size": 6.8, "mean_absolute_difference_in_changes_between_members_as_percent_of_their_mean_size": 6.0}, "PBEsol against r²SCAN+rVV10": {"on_each_member's_sign": {"agree": 3, "disagree": 0}, "on_each_pair's_order": {"agree": 3, "disagree": 0}, "mean_difference": 1.57, "mean_absolute_difference_as_percent_of_the_mean_size": 13.2, "mean_absolute_difference_in_changes_between_members_as_percent_of_their_mean_size": 13.4}, "LDA against r²SCAN+rVV10": {"on_each_member's_sign": {"agree": 3, "disagree": 0}, "on_each_pair's_order": {"agree": 3, "disagree": 0}, "mean_difference": 1.93, "mean_absolute_difference_as_percent_of_the_mean_size": 16.3, "mean_absolute_difference_in_changes_between_members_as_percent_of_their_mean_size": 13.4}}}, {"quantity": "the wurtzite phase's C33, in GPa", "methods_and_checks": [{"for": ["AlN", "Al0.67Sc0.33N"], "about": "DFT, for one domain at 0 K, from structures that the learned potential PET-MAD proposed. Each functional has its own relaxations. Against measurements, the stiffness of stress-free cells in r²SCAN+rVV10 had errors of −16 to +14% (19 values) in AlN and its alloys."}, {"for": ["GaN"], "about": "DFT, for one domain at 0 K, from structures that the learned potential PET-MAD proposed. Each functional has its own relaxations. Against measurements, the stiffness of stress-free cells in r²SCAN+rVV10 had errors of −2 to +5% (5 values) in GaN."}], "members": [{"member": "AlN", "r²SCAN+rVV10": 355.0, "r²SCAN": 355.0, "PBEsol": 328.0, "LDA": 342.0}, {"member": "GaN", "r²SCAN+rVV10": 408.0, "r²SCAN": 404.0, "PBEsol": 389.0, "LDA": 414.0}, {"member": "Al0.67Sc0.33N", "r²SCAN+rVV10": 171.0, "r²SCAN": 172.0, "PBEsol": 152.0, "LDA": 160.0}], "agreement": {"margin": 1.5, "all methods": {"on_each_member's_sign": {"agree": 3, "disagree": 0}, "on_each_pair's_order": {"agree": 3, "disagree": 0}}, "r²SCAN against r²SCAN+rVV10": {"on_each_member's_sign": {"agree": 3, "disagree": 0}, "on_each_pair's_order": {"agree": 3, "disagree": 0}, "mean_difference": -1.0, "mean_absolute_difference_as_percent_of_the_mean_size": 0.5, "mean_absolute_difference_in_changes_between_members_as_percent_of_their_mean_size": 2.1}, "PBEsol against r²SCAN+rVV10": {"on_each_member's_sign": {"agree": 3, "disagree": 0}, "on_each_pair's_order": {"agree": 3, "disagree": 0}, "mean_difference": -21.7, "mean_absolute_difference_as_percent_of_the_mean_size": 7.0, "mean_absolute_difference_in_changes_between_members_as_percent_of_their_mean_size": 3.4}, "LDA against r²SCAN+rVV10": {"on_each_member's_sign": {"agree": 3, "disagree": 0}, "on_each_pair's_order": {"agree": 3, "disagree": 0}, "mean_difference": -6.0, "mean_absolute_difference_as_percent_of_the_mean_size": 3.2, "mean_absolute_difference_in_changes_between_members_as_percent_of_their_mean_size": 8.0}}}]}